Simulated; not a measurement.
{"series": "A metal's adatom takes a ligand from the terrace and desorbs (the metal and its face: Re on Re(0001); the element that it takes: Cl; the atoms of that element that it already has: 0; the atoms of that element on the cell's terrace: 1)", "what_changes": "its other ligands, which are O atoms", "about": "These values are gathered from the members' own records, and the series may have further members that aren't given here. A pair of members is compared in the methods that have both. The methods disagree on it if two put it in opposite orders, each by more than any stated margin, and it's otherwise too close to tell if one is within that margin. Signs are counted likewise. A percentage is null where the mean size is within the margin. Agreement between methods doesn't show that they're right.", "quantities": [{"quantity": "the reaction energy of the ligand's uptake, to the lowest adsorbed product found, in eV", "methods_and_checks": ["Plane-wave PAW DFT on slabs in the DFT code, with no zero-point terms. A learned potential proposed the structures, r²SCAN+rVV10 converged them, and any other method is a single point on those. This sort of step hasn't been checked against measurements. In a related check of 14 measured bonds of H, O, Cl and I atoms to metals, r²SCAN+rVV10 overbound by a mean 12% (28% in the four with a halogen), where RPBE erred by 5%. RPBE has no dispersion term, so can put a state that dispersion binds, as it does a large adsorbed molecule, far too high. The methods' agreement is therefore also counted without it."], "members": [{"member": "0", "note": "Its own record lists a doubt.", "r²SCAN+rVV10": -0.21, "rev-vdW-DF2": -0.24, "RPBE": -0.64}, {"member": "3", "note": "Its own record lists a doubt. It counts from a form of the surface 0.12 eV below the prepared one. One of its adsorbed product's ligands still sits in a hollow of the terrace.", "r²SCAN+rVV10": 1.2, "rev-vdW-DF2": 1.11, "RPBE": 1.29}], "agreement": {"margin": 0.03, "all methods but RPBE": {"on_each_member's_sign": {"agree": 2, "disagree": 0}, "on_each_pair's_order": {"agree": 1, "disagree": 0}}, "all methods": {"on_each_member's_sign": {"agree": 2, "disagree": 0}, "on_each_pair's_order": {"agree": 1, "disagree": 0}}, "rev-vdW-DF2 against r²SCAN+rVV10": {"on_each_member's_sign": {"agree": 2, "disagree": 0}, "on_each_pair's_order": {"agree": 1, "disagree": 0}, "mean_difference": -0.06, "mean_absolute_difference_as_percent_of_the_mean_size": 8.5, "mean_absolute_difference_in_changes_between_members_as_percent_of_their_mean_size": 4.3}, "RPBE against r²SCAN+rVV10": {"on_each_member's_sign": {"agree": 2, "disagree": 0}, "on_each_pair's_order": {"agree": 1, "disagree": 0}, "mean_difference": -0.17, "mean_absolute_difference_as_percent_of_the_mean_size": 36.9, "mean_absolute_difference_in_changes_between_members_as_percent_of_their_mean_size": 36.9}}}, {"quantity": "the desorption energy of the lowest adsorbed product found, in eV", "methods_and_checks": ["Plane-wave PAW DFT on slabs in the DFT code, with no zero-point terms. A learned potential proposed the structures, r²SCAN+rVV10 converged them, and any other method is a single point on those. This sort of step hasn't been checked against measurements. In a related check of 14 measured bonds of H, O, Cl and I atoms to metals, r²SCAN+rVV10 overbound by a mean 12% (28% in the four with a halogen), where RPBE erred by 5%. RPBE has no dispersion term, so can put a state that dispersion binds, as it does a large adsorbed molecule, far too high. The methods' agreement is therefore also counted without it."], "members": [{"member": "0", "note": "Its own record lists a doubt.", "r²SCAN+rVV10": 6.84, "rev-vdW-DF2": 7.29, "RPBE": 6.14}, {"member": "3", "note": "Its own record lists a doubt. One of its adsorbed product's ligands still sits in a hollow of the terrace.", "r²SCAN+rVV10": 3.5, "rev-vdW-DF2": 2.89, "RPBE": 1.11}], "agreement": {"margin": 0.03, "all methods but RPBE": {"on_each_member's_sign": {"agree": 2, "disagree": 0}, "on_each_pair's_order": {"agree": 1, "disagree": 0}}, "all methods": {"on_each_member's_sign": {"agree": 2, "disagree": 0}, "on_each_pair's_order": {"agree": 1, "disagree": 0}}, "rev-vdW-DF2 against r²SCAN+rVV10": {"on_each_member's_sign": {"agree": 2, "disagree": 0}, "on_each_pair's_order": {"agree": 1, "disagree": 0}, "mean_difference": -0.08, "mean_absolute_difference_as_percent_of_the_mean_size": 10.3, "mean_absolute_difference_in_changes_between_members_as_percent_of_their_mean_size": 31.7}, "RPBE against r²SCAN+rVV10": {"on_each_member's_sign": {"agree": 2, "disagree": 0}, "on_each_pair's_order": {"agree": 1, "disagree": 0}, "mean_difference": -1.54, "mean_absolute_difference_as_percent_of_the_mean_size": 29.9, "mean_absolute_difference_in_changes_between_members_as_percent_of_their_mean_size": 50.6}}}, {"quantity": "the reaction energy, to the product in the gas, in eV", "methods_and_checks": ["Plane-wave PAW DFT on slabs in the DFT code, with no zero-point terms. A learned potential proposed the structures, r²SCAN+rVV10 converged them, and any other method is a single point on those. This sort of step hasn't been checked against measurements. In a related check of 14 measured bonds of H, O, Cl and I atoms to metals, r²SCAN+rVV10 overbound by a mean 12% (28% in the four with a halogen), where RPBE erred by 5%. RPBE has no dispersion term, so can put a state that dispersion binds, as it does a large adsorbed molecule, far too high. The methods' agreement is therefore also counted without it."], "members": [{"member": "0", "note": "Its own record lists a doubt.", "r²SCAN+rVV10": 6.63, "rev-vdW-DF2": 7.04, "RPBE": 5.5}, {"member": "3", "note": "Its own record lists a doubt. It counts from a form of the surface 0.12 eV below the prepared one. One of its adsorbed product's ligands still sits in a hollow of the terrace.", "r²SCAN+rVV10": 4.7, "rev-vdW-DF2": 4.0, "RPBE": 2.4}], "agreement": {"margin": 0.03, "all methods but RPBE": {"on_each_member's_sign": {"agree": 2, "disagree": 0}, "on_each_pair's_order": {"agree": 1, "disagree": 0}}, "all methods": {"on_each_member's_sign": {"agree": 2, "disagree": 0}, "on_each_pair's_order": {"agree": 1, "disagree": 0}}, "rev-vdW-DF2 against r²SCAN+rVV10": {"on_each_member's_sign": {"agree": 2, "disagree": 0}, "on_each_pair's_order": {"agree": 1, "disagree": 0}, "mean_difference": -0.145, "mean_absolute_difference_as_percent_of_the_mean_size": 9.8, "mean_absolute_difference_in_changes_between_members_as_percent_of_their_mean_size": 57.5}, "RPBE against r²SCAN+rVV10": {"on_each_member's_sign": {"agree": 2, "disagree": 0}, "on_each_pair's_order": {"agree": 1, "disagree": 0}, "mean_difference": -1.72, "mean_absolute_difference_as_percent_of_the_mean_size": 30.3, "mean_absolute_difference_in_changes_between_members_as_percent_of_their_mean_size": 60.6}}}]}